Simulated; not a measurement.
{"material": "amorphous Ta₇₃Ti₂₂Bi₅ oxide", "family": "optical oxide films and glasses", "design": {"base": "Ta", "second": "Bi", "second_percent": 5, "third": "Ti", "third_percent": 22, "fourth": null, "fourth_percent": 0}, "nominal_atomic_percent": {"Bi": 1.5, "O": 70.06, "Ta": 21.86, "Ti": 6.59}, "method": "One cell of this glass, which learned potentials quenched from the melt and DFT then relaxed. One cell's values scatter about the glass's. Springs kept the hot anions from pairing. So fast a quench leaves more disorder than a real glass has, and the composition may really crystallise or unmix. VASP then calculated the cells in r²SCAN+rVV10 at one k-point, without spin. A cell counts as relaxed if no force is over 0.15 eV/Å. A learned potential proposes how the ions follow a strain or a field, and directions in which it slides are pinned. That can leave one cell's modulus a fifth too high. The moduli are Voigt's averages, an upper bound. Neighbours are counted within 1.32 times the cation's usual distance to its three nearest anions, and their means are over the cations. The mean bond length averages each kind of bond's median. The formation energy is from the elements' crystals and molecules, whose runs had their own cutoff and k-meshes, with no correction. The electrons' responses are plain r²SCAN's. The spectrum is of independent electrons on a finer mesh, with the empty bands raised by HSE06's shift. Tauc's line is fitted where α is 30,000 to 200,000 per cm, and no gap is given where it ends well below the cells' lowest transitions. The index is at 633 nm, from ε∞ in a finite field, with that spectrum's dispersion.", "check_against_measurements": {"summary": "Against measurements on dense films and bulk glasses of oxides and oxynitrides, this method's mean error, and its root-mean-square error in a change, were: density 1% low and 5% (45 cases); Young's modulus 18% low and 21% (29 cases); index 1% high and 3% (34 cases); dielectric constant κ 3% low and 37% (76 cases); Tauc gap 13% low and 23% (31 cases, and 1 with no value). Over amorphous materials of all sorts, they were 1% high and 2% for 50 bond lengths, and 1% high and 13% for 53 coordination numbers. No formation energy or thermal conductivity was compared.", "properties": {"density": {"bar": "met", "least_change_taken_as_resolved": "12%"}, "Young's modulus": {"bar": "missed, with an error in a change of 21% (23% among films), against a bar of 11% and 64% for predicting no change", "least_change_taken_as_resolved": "26%"}, "refractive index": {"bar": "missed, with an error in a change of 4.1% among films, against a bar of 3.5% and 19% for predicting no change", "least_change_taken_as_resolved": "7%"}, "dielectric constant κ": {"bar": "missed, with an error in a change of 37% (45% among films), against a bar of 15% and 90% for predicting no change", "least_change_taken_as_resolved": "57%"}, "Tauc gap": {"bar": "missed, with an error in a change of 23%, against a bar of 9% and 39% for predicting no change", "least_change_taken_as_resolved": "26%"}, "mean bond length": {"bar": "missed, with an error in a change of 2.7% among films, against a bar of 2% and 22% for predicting no change", "least_change_taken_as_resolved": "4%"}, "mean coordination number": {"bar": "missed, with an error in a change of 13% (15% among films), against a bar of 10% and 69% for predicting no change", "least_change_taken_as_resolved": "17%"}}}, "atoms_in_the_cell": {"Bi": 1, "O": 68, "Ta": 21, "Ti": 7}, "density_g_per_cm3": 6.819, "youngs_modulus_gpa": 99.797, "mean_coordination": 5.69, "mean_bond_length_angstrom": 1.978, "formation_energy_ev_per_atom": -3.039, "static_dielectric_constant": 19.318, "refractive_index": 2.163, "tauc_gap_ev": 4.367, "bulk_modulus_gpa": 86.321, "shear_modulus_gpa": 38.169, "electronic_dielectric_constant": 4.468, "hse06_gap_between_levels_at_gamma_ev": 4.3, "failures": [], "structure_from_the_learned_potential": {"cubic_cell_side_angstrom": 10.986, "positions_angstrom": {"Bi": [[6.677, 8.661, 0.611]], "O": [[7.873, 0.218, 8.102], [7.397, 2.913, 2.208], [9.844, 6.791, 0.364], [6.379, 8.606, 7.398], [10.733, 0.949, 3.91], [4.706, 7.351, 0.301], [9.146, 8.868, 7.474], [0.799, 4.159, 5.298], [2.643, 0.756, 2.577], [6.046, 4.67, 6.733], [5.229, 6.885, 5.476], [2.704, 7.357, 4.907], [2.99, 6.357, 2.544], [0.046, 8.059, 9.024], [3.77, 9.633, 6.749], [0.346, 10.758, 1.471], [3.434, 4.977, 10.41], [0.463, 4.829, 0.267], [4.844, 6.796, 8.417], [8.236, 3.757, 9.943], [2.808, 8.505, 8.999], [8.909, 4.777, 1.411], [1.404, 3.167, 2.429], [8.503, 5.9, 3.687], [7.982, 6.538, 7.031], [2.807, 1.744, 5.533], [5.374, 2.39, 5.964], [7.976, 1.816, 4.732], [3.522, 3.89, 7.505], [2.538, 10.936, 9.647], [8.904, 4.19, 5.92], [1.245, 2.625, 10.089], [10.231, 2.181, 1.473], [10.91, 5.699, 2.969], [9.688, 8.481, 2.943], [5.086, 0.981, 3.828], [7.035, 6.602, 9.866], [1.295, 2.947, 7.604], [3.47, 4.489, 4.818], [8.414, 1.02, 10.755], [5.674, 4.284, 9.153], [1.581, 7.518, 0.272], [7.202, 2.674, 7.597], [10.883, 10.803, 9.795], [3.289, 9.152, 2.059], [5.147, 9.928, 9.519], [5.501, 5.969, 2.927], [9.773, 3.486, 3.547], [4.54, 0.554, 0.77], [8.836, 0.074, 2.383], [4.427, 0.987, 7.696], [9.659, 5.89, 9.09], [3.743, 2.521, 9.54], [10.502, 6.558, 5.968], [1.264, 8.786, 6.939], [3.528, 10.221, 4.467], [9.7, 2.071, 8.488], [6.177, 10.716, 5.854], [8.866, 9.235, 0.248], [7.609, 6.922, 1.585], [6.04, 1.68, 9.519], [1.01, 0.17, 7.542], [6.603, 4.162, 4.203], [6.358, 4.893, 0.666], [0.719, 9.52, 4.344], [1.393, 5.483, 8.893], [8.849, 10.086, 5.218], [5.93, 9.673, 2.325]], "Ta": [[0.464, 6.501, 10.181], [7.092, 4.984, 2.563], [4.541, 8.734, 8.233], [0.453, 1.626, 8.68], [8.703, 1.918, 2.988], [2.208, 9.054, 5.343], [1.265, 9.637, 8.696], [7.212, 3.276, 5.738], [4.031, 6.082, 4.151], [9.696, 10.807, 0.394], [8.355, 5.479, 10.597], [10.862, 4.068, 1.832], [4.262, 0.71, 9.913], [4.389, 10.754, 2.569], [5.176, 5.633, 10.293], [0.923, 1.268, 2.485], [4.497, 0.574, 5.684], [7.661, 9.996, 6.814], [10.22, 4.993, 4.824], [9.643, 7.113, 7.544], [5.198, 2.839, 7.962]], "Ti": [[9.394, 6.894, 2.266], [3.126, 7.6, 1.267], [6.115, 6.432, 6.97], [9.962, 10.075, 3.857], [2.405, 3.384, 6.016], [7.932, 1.985, 9.26], [2.353, 3.876, 9.196]]}}, "structure_relaxed_by_dft": {"cubic_cell_side_angstrom": 10.977, "positions_angstrom": {"Bi": [[6.673, 8.667, 0.56]], "O": [[7.841, 0.217, 8.099], [7.411, 2.946, 2.223], [9.851, 6.777, 0.353], [6.357, 8.593, 7.419], [10.695, 0.972, 3.902], [4.707, 7.37, 0.296], [9.121, 8.856, 7.493], [0.806, 4.165, 5.298], [2.643, 0.722, 2.623], [6.038, 4.661, 6.752], [5.201, 6.905, 5.516], [2.694, 7.35, 4.868], [2.99, 6.293, 2.528], [0.034, 8.038, 9.012], [3.722, 9.638, 6.774], [0.364, 10.757, 1.467], [3.412, 4.996, 10.422], [0.458, 4.802, 0.215], [4.829, 6.776, 8.436], [8.228, 3.748, 9.951], [2.791, 8.492, 9.028], [8.905, 4.79, 1.413], [1.409, 3.175, 2.424], [8.506, 5.89, 3.682], [7.973, 6.534, 7.025], [2.786, 1.739, 5.507], [5.378, 2.387, 5.958], [7.97, 1.828, 4.736], [3.518, 3.897, 7.502], [2.511, 10.972, 9.592], [8.9, 4.207, 5.896], [1.245, 2.613, 10.08], [10.228, 2.18, 1.457], [10.907, 5.695, 2.95], [9.709, 8.473, 2.95], [5.077, 0.981, 3.821], [7.033, 6.62, 9.863], [1.317, 2.909, 7.589], [3.491, 4.477, 4.822], [8.4, 1.005, 10.746], [5.678, 4.285, 9.162], [1.573, 7.499, 0.284], [7.209, 2.681, 7.599], [10.879, 10.777, 9.777], [3.29, 9.092, 2.111], [5.12, 9.922, 9.514], [5.527, 6.046, 2.95], [9.791, 3.482, 3.531], [4.497, 0.509, 0.767], [8.842, 0.07, 2.377], [4.404, 1.003, 7.695], [9.657, 5.878, 9.07], [3.75, 2.55, 9.551], [10.476, 6.584, 5.915], [1.26, 8.713, 6.937], [3.566, 10.183, 4.483], [9.707, 2.051, 8.494], [6.151, 10.681, 5.859], [8.895, 9.207, 0.259], [7.617, 6.938, 1.575], [6.035, 1.674, 9.514], [0.993, 0.136, 7.493], [6.57, 4.181, 4.207], [6.347, 4.925, 0.674], [0.73, 9.563, 4.356], [1.4, 5.478, 8.838], [8.839, 10.08, 5.216], [5.944, 9.648, 2.316]], "Ta": [[0.48, 6.481, 10.154], [7.086, 4.999, 2.558], [4.518, 8.72, 8.234], [0.473, 1.592, 8.667], [8.71, 1.92, 2.998], [2.212, 9.046, 5.349], [1.255, 9.614, 8.675], [7.209, 3.299, 5.732], [4.036, 6.078, 4.152], [9.692, 10.8, 0.408], [8.355, 5.484, 10.582], [10.853, 4.063, 1.801], [4.254, 0.727, 9.899], [4.393, 10.711, 2.58], [5.153, 5.646, 10.286], [0.938, 1.275, 2.495], [4.488, 0.592, 5.686], [7.647, 9.979, 6.813], [10.222, 5.011, 4.796], [9.651, 7.107, 7.528], [5.201, 2.856, 7.96]], "Ti": [[9.395, 6.897, 2.246], [3.12, 7.564, 1.278], [6.111, 6.431, 6.988], [9.962, 10.066, 3.859], [2.406, 3.383, 5.999], [7.932, 1.989, 9.251], [2.345, 3.87, 9.188]]}}, "run_times": ["melt and quench on the learned potential PET-MAD-S 1.6 (with VASP's single points, to correct its pressure), 6 runs (97 to 100 atoms): 6,281 to 10,776 s each on 4 vCPUs (AMD EPYC).", "r²SCAN+rVV10 relaxation in VASP, 6 runs (97 to 100 atoms): 773 to 5,877 s each on 16 vCPUs (AMD EPYC, Intel Xeon).", "r²SCAN response to a field in VASP, 4 runs (97 to 100 atoms): 1,307 to 2,463 s each on 16 vCPUs (AMD EPYC, Intel Xeon).", "r²SCAN+rVV10 force constants in VASP, 4 runs (97 to 100 atoms): 537 to 1,072 s each on 16 vCPUs (AMD EPYC, Intel Xeon).", "r²SCAN+rVV10 elastic constants in VASP, 5 runs (97 to 100 atoms): 854 to 1,684 s each on 16 vCPUs (AMD EPYC, Intel Xeon).", "HSE06 levels in VASP, 4 runs (97 to 100 atoms): 247 to 451 s each on 16 vCPUs (AMD EPYC).", "r²SCAN optical spectrum in VASP, 4 runs (97 to 100 atoms): 564 to 952 s each on 16 vCPUs (AMD EPYC, Intel Xeon).", "r²SCAN+rVV10 elastic constants in VASP, with no result: 1,179 s on 16 vCPUs (AMD EPYC)."]}